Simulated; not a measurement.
{"formula": "AuSc5Se4", "space_group": "I4/m", "property": "Mössbauer parameters", "of": {"nucleus": "197Au"}, "method": {"name": "r²SCAN", "program": "dft", "known_error": "Those of linear gold(I) were 11 to 38% too small, and those of square-planar gold(III) up to 1.9 mm/s off, most of all where the measured one is near zero."}, "notes": ["Spin–orbit coupling is left out, which can move the gradients at and beside Au. In our tests it moved some heavy elements' by next to nothing, and Bi's in Bi₂Se₃ by over half.", "The line was fitted to shifts from −1.47 to +2.45 mm/s, so one outside that range may be further off."], "structure": {"cell": {"a": 8.67, "c": 5.519}, "sites": [["Au", "2a", 0, 0, 0], ["Sc", "2b", 0, 0, 0.5], ["Sc", "8h", 0.099, 0.2953, 0], ["Se", "8h", 0.1971, 0.5968, 0]], "relaxed_in": "r²SCAN", "starting_structure": "a calculated one from the Alexandria database"}, "values": {"sites": {"Au": {"isomer_shift_mm_per_s": null, "quadrupole_splitting_mm_per_s": -1.48, "Vzz_1e21_V_per_m2": -14.0, "asymmetry": 0, "Vzz_axis": "along c (towards a neighbouring Sc)"}}}, "ground_state": {"method": "r²SCAN", "program": "dft", "energy_above_hull_meV_per_atom": 22, "magnetic_order": "none"}, "notes_on_the_results": {"notes": ["The parameters are for atoms at rest. Velocities are for the γ ray of 77.3 keV. The splitting has the sign of eQVzz, for the ground level's tabulated quadrupole moment Q of +547 mb (Stone, IAEA, INDC(NDS)-0833, 2021).", "At Au the isomer shift comes out as +8.24 mm/s.", "By Löwdin's projections in the DFT code, Au's d orbitals hold 9.54 electrons, and dxy + dx²−y² − (dxz + dyz)/2 − dz² is −0.02, with z along the axis of Vzz. These counts move charge from anions to cations, so they compare only between sites with like neighbours, and to about 0.03 electron. A positive imbalance makes Vzz more positive, but uneven p orbitals, which aren't counted, often outweigh it.", "The isomer shift is against a source in Pt, from the density at the nucleus by a straight line that is fitted to the measured shifts of 12 sites. It misses those by nearly a fifth of their range, so the shift isn't given as a value."]}, "run_times": {"this_property": ["r²SCAN single point with electric field gradients (10 atoms, 2,048 k-points): 96 s on 4 vCPUs (Intel Xeon).", "r²SCAN single point with electric field gradients on a coarser k-mesh as a check (10 atoms, 1,215 k-points): 3.0 min on 4 vCPUs (Intel Xeon).", "r²SCAN single point (10 atoms, 500 k-points): 32 s on 4 vCPUs (AMD EPYC).", "Together these used 20 vCPU-minutes."]}}